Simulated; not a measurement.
{"formula": "Na3Mn2TaSe6", "space_group": "C2/m", "property": "Bader charges", "method": {"name": "r²SCAN, with Bader's analysis of the density", "program": "our DFT code", "known_error": "In our tests on over 100 crystals, our DFT code's and VASP's mean charges of an element differed by 0.01 e in the median, and by about 0.3 e at most, in perchlorates, where our DFT code's match a calculation with all the electrons."}, "notes": ["A Bader charge is not an oxidation state: in a salt it's usually smaller, and in an alloy it also counts how the atoms share the space.", "Our own script averages the atoms' charges, and gives any maximum of the density on a bond between two like atoms of a non-metal or metalloid to those atoms.", "The values leave out spin–orbit coupling.", "The remaining notes are on the crystal's structure and ground state.", "r²SCAN can choose the wrong magnetic order, or give one to a crystal that really has none."], "caution": "The crystal's structure or ground state is in some doubt; see the notes after the results.", "structure": {"cell": {"a": 6.722, "b": 11.648, "c": 7.179, "beta": 108.24}, "sites": [["Na", "2a", 0, 0, 0], ["Na", "4g", 0, 0.3302, 0], ["Mn", "4h", 0, 0.1661, 0.5], ["Ta", "2d", 0, 0.5, 0.5], ["Se", "4i", 0.2517, 0, 0.7145], ["Se", "8j", 0.2319, 0.3396, 0.7148]], "relaxed_in": "r²SCAN", "starting_structure": "a calculated one from the Alexandria database"}, "values": {"mean_charges_e": {"Na": 0.86, "Mn": 1.2, "Ta": 2.05, "Se": -1.17}, "mean_basin_volumes_Å3": {"Na": 9.4, "Mn": 12.5, "Ta": 13.5, "Se": 33.4}}, "ground_state": {"method": "r²SCAN", "program": "our DFT code", "energy_above_hull_meV_per_atom": 22, "magnetic_order": "antiferromagnetic"}, "notes_on_the_results": {"notes": ["The remaining notes are on the crystal's structure and ground state.", "Without a U, the gap in r²SCAN of a compound with moments on an open d shell can be several times too narrow."]}, "run_times": {"this_property": ["Our DFT code, r²SCAN single point with Bader charges (12 atoms, 160 k-points, spin-polarised): 54 s on 16 vCPUs (Intel Xeon)."]}}